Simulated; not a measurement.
{"formula": "Rh8SnSb2", "space_group": "Immm", "property": "band gap", "method": {"name": "HSE06, without phonons or spin–orbit coupling", "program": "dft", "known_error": "In our tests HSE06 closed several narrow gaps, of up to 0.3 eV, and an optical one of 0.75 eV. A zero can also be false where the real crystal has a lower symmetry."}, "structure": {"cell": {"a": 3.979, "b": 7.356, "c": 12.073}, "sites": [["Rh", "4g", 0, 0.2479, 0], ["Rh", "4i", 0, 0, 0.167], ["Rh", "8l", 0, 0.2507, 0.3299], ["Sn", "2b", 0, 0.5, 0.5], ["Sb", "4j", 0.5, 0, 0.3417]], "relaxed_in": "r²SCAN", "starting_structure": "a calculated one from the Alexandria database"}, "values": {"band_gap_eV": 0.0, "band_gap_with_spin_orbit_eV": null}, "ground_state": {"method": "r²SCAN", "program": "dft", "energy_above_hull_meV_per_atom": 51, "band_gap_eV": 0.0, "band_gap_with_spin_orbit_eV": 0.0, "magnetic_order": "none"}, "notes_on_the_results": {"notes": ["HSE06 with spin–orbit coupling wasn't run, since so plain a metal would have no gap with it either."]}, "run_times": {"this_property": ["HSE06 single point with band energies (11 atoms, 128 k-points, bands at 8 k-points): 29 s on 16 vCPUs (AMD EPYC)."]}}